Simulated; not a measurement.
{"formula": "TaAlB", "space_group": "Cmcm", "property": "plasma frequency and Fermi velocity", "method": {"name": "r²SCAN", "program": "The DFT code and BoltzTraP2 26.3.1", "known_error": "In our tests on 28 metals, its plasma frequencies missed the measured ones by 13% in the median and were mostly too high, most of all in the magnets Fe and FeSn, at 1.7 and 2.6 times the measured."}, "notes": ["BoltzTraP2 interpolated the bands from 460 irreducible k-points. The sums over the Fermi surface are at 300 K, without spin–orbit coupling. The plasma frequency is Drude's, unscreened. All electrons are taken to have one mean free path λ, which isn't calculated. Correlations that make electrons heavier are left out."], "values": {"plasma_frequency_eV": 5.12, "rms_fermi_velocity_1e5_m_per_s": 6.18, "resistivity_times_mean_free_path_1e-16_ohm_m2": 12.4, "lowest_plasma_frequency_eV": 2.99, "highest_plasma_frequency_eV": 6.15, "resistivity_times_mean_free_path_along_best_axis_1e-16_ohm_m2": 9.19, "resistivity_times_mean_free_path_along_worst_axis_1e-16_ohm_m2": 37.7}, "structure": {"cell": {"a": 3.312, "b": 14.557, "c": 3.095}, "sites": [["Ta", "4c", 0, 0.0889, 0.25], ["Al", "4c", 0, 0.2989, 0.25], ["B", "4c", 0, 0.4688, 0.25]], "relaxed_in": "r²SCAN", "starting_structure": "a calculated one from the Alexandria database"}, "ground_state": {"method": "r²SCAN", "program": "dft", "energy_above_hull_meV_per_atom": 58, "magnetic_order": "none"}, "notes_on_the_results": {"notes": ["The plasma frequency is 6.15 eV along a, 5.65 along c and 2.99 along b, with a root mean square of 5.12. On their own k-mesh, these sums have 0.33 states per eV and atom at the Fermi level.", "The resistivity times λ is 9.19 × 10⁻¹⁶ Ω m² along c, 9.46 along a and 37.7 along b, with a harmonic mean of 12.4."]}, "run_times": {"this_property": ["r²SCAN single point with band energies, 2 runs (6 atoms, 576 k-points): 12 s (bands at 194 k-points) and 14 s (bands at 320 k-points) on 4 vCPUs (AMD EPYC).", "r²SCAN single point with band energies (6 atoms, 576 k-points, bands at 460 k-points): 5 s on 16 vCPUs (AMD EPYC).", "BoltzTraP2, band interpolation and Boltzmann transport, 2 runs (6 atoms, 3 bands): 7 s (194 irreducible k-points) and 10 s (460 irreducible k-points) on 4 vCPUs (AMD EPYC).", "Together these used 4.2 vCPU-minutes."]}}